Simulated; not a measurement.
{"formula": "Al2Se2IBr", "space_group": "Cm", "property": "electric field gradients and quadrupole couplings", "method": {"name": "r²SCAN+rVV10", "program": "dft", "known_error": "In our tests on 74 crystals, 83 quadrupole couplings of various elements lay typically 10% from the measured ones, and within 25% four times in five, though small ones can be far off."}, "notes": ["The gradients are for atoms at rest. Vzz is the tensor's principal value of largest size. A coupling is the size of eQVzz/h, for the isotope's tabulated quadrupole moment Q (Stone, IAEA, INDC(NDS)-0833, 2021). A site's number counts its element's sites in the structure's order.", "Spin–orbit coupling is left out, which can move the gradients at and beside I. In our tests it moved some heavy elements' by next to nothing, and Bi's in Bi₂Se₃ by over half.", "The remaining notes are on the crystal's structure and ground state.", "The gap in r²SCAN+rVV10 is typically 20 to 30% too narrow, by our tests.", "With spin–orbit coupling a gap in r²SCAN+rVV10 is usually too narrow, so it needn't be nearer the real one than the gap without."], "caution": "Some of these results are doubtful; see the notes after them.", "structure": {"cell": {"a": 14.774, "b": 3.866, "c": 7.042, "beta": 115.28}, "sites": [["Al", "2a", 0, 0, 0], ["Al", "2a", 0.3554, 0, 0.0995], ["Se", "2a", 0.5379, 0, 0.2332], ["Se", "2a", 0.8164, 0, 0.8666], ["I", "2a", 0.2909, 0, 0.3707], ["Br", "2a", 0.0629, 0, 0.7584]], "relaxed_in": "r²SCAN+rVV10", "starting_structure": "a calculated one from the Open Quantum Materials Database"}, "values": {"sites": {"Al1": {"Vzz_1e21_V_per_m2": -1.58, "asymmetry": 0.49, "isotope": "27Al", "quadrupole_coupling_size_MHz": 5.61, "highest_NQR_line_MHz": 1.61}, "Al2": {"Vzz_1e21_V_per_m2": -1.26, "asymmetry": 0.49, "isotope": "27Al", "quadrupole_coupling_size_MHz": 4.48, "highest_NQR_line_MHz": 1.29}, "Se1": {"Vzz_1e21_V_per_m2": 7.27, "asymmetry": 0.7}, "Se2": {"Vzz_1e21_V_per_m2": 6.97, "asymmetry": 0.92}, "I": {"Vzz_1e21_V_per_m2": 52.3, "asymmetry": 0.23, "isotope": "127I", "quadrupole_coupling_size_MHz": 871, "highest_NQR_line_MHz": 258}, "Br": {"Vzz_1e21_V_per_m2": 32.0, "asymmetry": 0.12, "Vzz_axis": "towards a neighbouring Al", "isotope": "79Br", "quadrupole_coupling_size_MHz": 239, "highest_NQR_line_MHz": 120}}}, "ground_state": {"method": "r²SCAN+rVV10", "program": "dft", "energy_above_hull_meV_per_atom": 21, "magnetic_order": "none"}, "notes_on_the_results": {"notes": ["By Löwdin's projections, Br's p orbital along the axis of Vzz holds 1.60 electrons, and the two across it 1.89 each on average. These counts move charge from anions to cations, so they compare only between sites with like neighbours, and to about 0.03 electron. In our tests such counts followed large changes of a gradient, but not always those of about 10%.", "Where the asymmetry is near 1, Vzz's sign and axis say little."]}, "run_times": {"this_property": ["r²SCAN+rVV10 single point with electric field gradients (6 atoms, 240 k-points): 32 s on 4 vCPUs (Intel Xeon).", "r²SCAN+rVV10 single point (6 atoms, 240 k-points): 43 s on 4 vCPUs (Intel Xeon).", "Together these used 5.0 vCPU-minutes."]}}